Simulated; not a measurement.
{"formula": "HgCd2Te2Se", "space_group": "Cmc2_1", "property": "point defect", "of": {"defect": "F on Se's site"}, "method": {"name": "r²SCAN+rVV10 supercell at one k-point, searched from several starting structures in PBEsol, corrected for its size, and set against HSE06's band edges", "program": "VASP 6.6.1, with our DFT code for the band edges and the permittivity, and pydefect 0.10.1 for the correction"}, "notes": ["Charges from +1 to −1 were calculated, in a supercell of 48 atoms whose images lie 10.8 Å apart. There, at one mean-value k-point, away from Γ, VASP relaxed 13 defect structures with PBEsol, and then, with r²SCAN+rVV10, the best at each charge that the defect held. A relaxation stops, often at its first step in the second functional, once it is predicted to gain under 4 meV more in the first or 8 meV in the second, and that gain is counted. One that runs out of steps may have up to 50 meV left. The size correction (after Kumagai and Oba) uses a static permittivity of 12.6 to 13.7 by axis.", "F₂ is taken as no richer than at 1000 K and 1 bar, and all else is at 0 K.", "Only the nearest neighbours are listed, so longer bonds may be left out.", "The remaining notes are on the crystal's structure and ground state.", "Without spin–orbit coupling, a narrow gap in r²SCAN+rVV10 of a compound of Sb, Te, Hg or Tl can be too wide as well as too narrow.", "With spin–orbit coupling a gap in r²SCAN+rVV10 is usually too narrow, so it needn't be nearer the real one than the gap without."], "caution": "Some of these results are doubtful; see the notes after them.", "values": {"host_band_gap_eV": 1.01, "stable_charges": [1, -1], "transition_levels": [{"charges": "+1/-1", "above_valence_band_eV": 0.83, "below_conduction_band_eV": 0.18}], "formation_energy_with_fermi_level_at_valence_band_top_eV": {"+1": 0.39, "-1": 2.05}, "formation_energy_with_fermi_level_in_mid_gap_eV": 0.89, "growth_for_these_energies": {"favours_the_defect": "most", "chemical_potentials_from_elements_at_0_K_eV": {"F": -3.44, "Se": -0.74}, "in_equilibrium_with": ["the phases into which the crystal would decompose, in its place", "elemental Hg", "solid CdSe from the Materials Project", "solid CdTe from the Materials Project", "solid HgTe from the Materials Project", "solid CdF₂ from the Materials Project"]}}, "structure": {"cell": {"a": 13.528, "b": 7.801, "c": 7.404}, "sites": [["Hg", "4a", 0, 0.1631, 0], ["Cd", "8b", 0.158, 0.3232, 0.4751], ["Te", "8b", 0.1656, 0.3336, 0.8561], ["Se", "4a", 0, 0.1575, 0.361]], "relaxed_in": "r²SCAN+rVV10", "starting_structure": "a calculated one from the Alexandria database"}, "ground_state": {"method": "r²SCAN+rVV10", "program": "our DFT code", "energy_above_hull_meV_per_atom": 35, "magnetic_order": "none"}, "notes_on_the_results": {"notes": ["Aligned by the mean electrostatic potential, HSE06's valence-band top lies 0.22 eV below r²SCAN+rVV10's, and its conduction-band bottom 0.21 eV above r²SCAN+rVV10's, whose gap is 0.57 eV with the supercell's settings. These values leave out spin–orbit coupling, which narrows the ground state's gap by 0.19 eV. Unless it is said below, a deep level stays put while those edges move, so its depth changes by that edge's shift.", "The level (+1/−1) takes more than one electron at once (negative U), and there the charge 0 lies 0.17 eV higher by a hydrogen-like estimate.", "At a charge of +1, it has 2 Cd at 2.20 Å, where Se had 2 Cd at 2.64 Å and 2 Hg at 2.67 to 2.70 Å (of which 2 Hg are now 3.47 to 3.67 Å away), and lies 0.6 Å off the site. At a charge of −1, it has 2 Cd at 2.20 Å, where Se had 2 Cd at 2.64 Å and 2 Hg at 2.67 to 2.70 Å (of which 2 Hg are now 2.97 to 3.00 Å away), and lies 1.2 Å off the site, and one Hg atom has moved 1.4 Å towards the defect's site.", "These energies put the crystal 35 meV per atom above its competing phases of other formulas, so it is taken as level with them, which narrows the chemical potentials' range or fixes them."], "on_the_method": {"known_error": "Twenty donors' levels were 0.15 eV from measured ones on average, but the seven deeper than 0.1 eV were 0.4 off and the worst 1.4; formation energies were 0.5 eV off for Schottky and Frenkel pairs, nearly all in halides, and a like calculation of neutral oxygen vacancies was 0.8 eV off."}}, "run_times": {"this_property": ["Our DFT code, r²SCAN single point, 2 runs (12 atoms): 14 s (3×3×3 k-mesh) and 35 s (5×5×5 k-mesh) on 4 vCPUs (AMD EPYC).", "Our DFT code, r²SCAN single point with band energies (12 atoms, 72 k-points, bands at 76 k-points): 23 s on 16 vCPUs (AMD EPYC).", "Our DFT code, r²SCAN single point with band energies (12 atoms, 72 k-points, bands at 4 k-points): 23 s on 4 vCPUs (AMD EPYC).", "Our DFT code, HSE06 single point (12 atoms, 36 k-points): 2.3 min on 16 vCPUs (AMD EPYC).", "Our DFT code, r²SCAN single point with band energies (12 atoms, 60 k-points, bands at 4 k-points): 24 s on 4 vCPUs (AMD EPYC).", "Our DFT code, r²SCAN DFPT Γ-point phonons, permittivity and Born charges with their ground state (12 atoms, 5×5×5 k-mesh, further k-points of its own for the field's response): 3.7 min on 16 vCPUs (AMD EPYC).", "pydefect, finite-size charge corrections, 11 runs: 2 s each on 4 vCPUs (AMD EPYC), summing to 22 s.", "Its runs, timed or not, include those on the perfect crystal, and any on an element, but not those behind its hull of competing phases."]}}